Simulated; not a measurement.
{"formula": "Ca4PtAg3", "space_group": "Pm", "property": "relaxed structure and formation energy", "method": {"name": "r²SCAN", "program": "our DFT code", "known_error": "On alloys and other crystals with few anions or none in our tests, it missed measured formation enthalpies by 0.05 eV per atom and volumes by 1.5% on average. Its competing phases and elements may have used one too. Put on one zero, their energies agreed within 0.13 meV per atom in nine of ten, but about one magnetic run in fifty ended in another state."}, "notes": ["A learned potential took the relaxation's first steps, and DFT finished it. No distortion of lower symmetry was looked for, except any that an order of spins or orbitals brings, so the crystal may be unstable against one.", "The values with spin–orbit coupling rest on a further run, with no atom moved. All the others leave it out. In our tests on six compounds, our DFT code and VASP differed by 0.01 eV per atom on average in the coupling's effect on the formation energy.", "The hull is built from a list of measured and predicted phases of these elements, in the same method. Most of those were relaxed by a learned potential and then loosely by DFT, which in a few left the potential's cell as it was.", "In our tests the cohesive energies of 22 transition metals missed by 0.4 eV per atom on average, and a compound carries its elements' errors in proportion.", "The states at the Fermi level are averaged over about 0.1 eV.", "A label such as Ca1 counts that element's sites, in the structure's order.", "The formation energy is relative to fcc Ca, fcc Pt and fcc Ag.", "Our list of phases has no other structure of this formula, so none was compared."], "structure": {"cell": {"a": 5.877, "b": 4.566, "c": 7.609, "beta": 90.61}, "sites": [["Ca", "1a", 0, 0, 0], ["Ca", "1a", 0.2484, 0, 0.5156], ["Ca", "1b", 0.5082, 0.5, 0.1287], ["Ca", "1b", 0.7242, 0.5, 0.6617], ["Pt", "1a", 0.5042, 0, 0.8626], ["Ag", "1a", 0.7438, 0, 0.3639], ["Ag", "1b", 0.0063, 0.5, 0.2994], ["Ag", "1b", 0.2298, 0.5, 0.7898]], "relaxed_in": "r²SCAN", "before_relaxation": {"source": "a guess, made by putting other elements into another crystal's structure, and relaxing or resizing it with learned potentials", "space_group": "Pm", "cell": {"a": 5.909, "b": 4.56, "c": 7.61, "beta": 90.29}, "sites": [["Ca", "1a", 0, 0, 0], ["Ca", "1a", 0.2447, 0, 0.5139], ["Ca", "1b", 0.5066, 0.5, 0.1277], ["Ca", "1b", 0.7215, 0.5, 0.6617], ["Pt", "1a", 0.5028, 0, 0.8619], ["Ag", "1a", 0.7384, 0, 0.3648], ["Ag", "1b", 0.0045, 0.5, 0.2976], ["Ag", "1b", 0.2285, 0.5, 0.787]]}}, "values": {"formation_energy_eV_per_atom": -0.49, "energy_above_hull_meV_per_atom": 0, "cohesive_energy_eV_per_atom": 3.32, "band_gap_eV": 0.0, "states_at_fermi_level_per_eV_per_atom": 0.45, "unenhanced_sommerfeld_coefficient_mJ_per_K2_per_mol_of_atoms": 1.05, "density_g_per_cm3": 5.52, "volume_Å3_per_atom": 25.52, "magnetic_order": "none", "formation_energy_with_spin_orbit_eV_per_atom": -0.476, "band_gap_with_spin_orbit_eV": 0.0, "states_at_fermi_level_with_spin_orbit_per_eV_per_atom": 0.45, "dimensions_of_bonding": 3, "is_polar": true, "nearest_neighbours_Å": {"Ag–Ag": 2.8, "Pt–Ag": 2.85, "Ca–Pt": 3.02, "Ca–Ag": 3.04}, "neighbours": {"Ca1": "2 Pt at 3.08 and 3.15 Å, 5 Ag (2 at 3.10, 1 at 3.17 and 2 at 3.23 Å) and 7 Ca at 3.79 to 3.98 Å", "Ca2": "1 Pt at 3.02 Å, 6 Ag (2 at 3.10, 3 at 3.14 and 1 at 3.17 Å) and 2 Ca at 3.77 Å", "Ca3": "5 Ag at 3.04 to 3.24 Å and 2 Pt at 3.05 Å", "Ca4": "2 Pt at 3.04 Å, 5 Ag at 3.07 to 3.23 Å and 5 Ca (2 at 3.77 and 3 at 3.79 Å)", "Pt": "2 Ag at 2.85 Å and 7 Ca at 3.02 to 3.15 Å", "Ag1 and Ag2": "2 Ag at 2.80 Å (109° apart) and 7 Ca at 3.14 to 3.24 Å", "Ag3": "2 Pt at 2.85 Å and 7 Ca at 3.04 to 3.12 Å"}, "lowest_mixture_of_other_formulas": [{"formula": "CaAg", "space_group": "Cmcm", "share_of_atoms": 0.5, "formation_energy_eV_per_atom": -0.306, "structure_is_from": "the Materials Project"}, {"formula": "Ca2PtAg", "space_group": "P2_1/m", "share_of_atoms": 0.5, "formation_energy_eV_per_atom": -0.675, "structure_is_from": "Alexandria"}], "energy_above_that_mixture_meV_per_atom": 0}, "notes_on_the_results": {"notes": ["The relaxed crystal is itself among the listed phases, one built by analogy with a form of Pr₄PtAg₃.", "No lower state came from starting with parallel spins."]}, "run_times": {"relaxation_and_ground_state": ["The learned potential PET-MAD, first guess at the structure, which DFT may not use (8 atoms): 9 s on 4 vCPUs (Intel Xeon).", "Our DFT code, r²SCAN single point, 4 runs (8 atoms): from 19 s (144 k-points, light settings) to 40 s (144 k-points, spin-polarised, light settings) on 4 vCPUs (AMD EPYC), summing to 2.0 min.", "Our DFT code, r²SCAN single point (8 atoms, 420 k-points): 16 s on 16 vCPUs (AMD EPYC).", "Our DFT code, r²SCAN relaxation (8 atoms, 200 k-points, 4 steps): 16 s on 16 vCPUs (AMD EPYC).", "Our DFT code, r²SCAN single point with band energies (8 atoms, 224 k-points, bands at 276 k-points): 13 s on 16 vCPUs (AMD EPYC).", "Our DFT code, r²SCAN single point with density of states (8 atoms, 96 k-points, 768-point k-mesh for the density of states): 13 s on 16 vCPUs (AMD EPYC).", "Our DFT code, r²SCAN+SOC single point with density of states (8 atoms, 96 k-points, 768-point k-mesh for the density of states): 63 s on 16 vCPUs (AMD EPYC).", "Together these used 41 vCPU-minutes."]}}